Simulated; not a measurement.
{"material": "amorphous Nd₂Zr₂O₇ on 4H-SiC", "family": "amorphous insulators on GaN and silicon carbide", "design": {"channel": "4H-SiC", "host": "Nd", "guest": "Zr", "share": 0.5, "nitrogen": 0}, "what": "one cell of amorphous Nd₂Zr₂O₇", "formula": "Nd18Zr18O63", "method": "Quenched from the melt with the learned potential PET-MAD, which also gave the vibrations, and relaxed with its cell in r²SCAN (our DFT code). The gap with vibrations is from one snapshot, so its difference from the gap at rest is noisy. A gap is at Γ. It passes over one filled level for every 20 anions, and up to as many empty ones that are spread over fewer than ten atoms. The optical permittivity is from r²SCAN in VASP.", "check_against_measurements": {"summary": "Barriers for holes were compared with 18 photoemission values from three groups, mostly of simple oxides on GaN. A change of insulator within one group's values was 0.63 eV off, against 1.03 eV for predicting no change, but among the metal oxides alone it was hardly better than predicting no change. Barriers for electrons failed the same check (1.6 eV off, no better than no change), and oxynitrides, the interface's own dipole and the other properties are unchecked.", "properties": {"barrier for holes": {"bar": "missed, with an error in a change of 0.63 eV, where 0.5 was allowed and predicting no change gives 1.03", "least_change_taken_as_resolved": "0.65 eV"}}, "failed": {"barrier for electrons": "an error in a change of 1.63 eV, against a bar of 0.50 and 1.60 for predicting no change"}}, "known_limit": "Against 12 measured cases on GaN and SiC, ten of this method's conduction edges were within about 0.8 eV, as often high as low. MgO's was about 3 eV too low, and that of an oxide of Al and Ti 1.5 eV too high. So a change in the barrier for electrons between insulators was no better than predicting none. Where our DFT code holds a lanthanide's 4f shell in the core, it uses pslibrary's PAW files with an added f projector. That projector was set by agreement with VASP, so a repeat in VASP isn't wholly independent.", "caveats": ["The learned potential treated Nd as La. DFT has Nd with its 4f shell in the core, so the edges leave out any 4f levels.", "By our own rule, a cell is partly crystallised if its cations' strongest Bragg peak is over half a perfect crystal's. Glassy ones have 0.15 to 0.4 of it, and some lie between.", "The hybrid's gaps of these glasses can miss those of real films by about 2 eV either way. Silica's is 9.9 eV against a measured 8.9 (Afanas'ev and Stesmans, 2000), and MgO's barriers on GaN are 2.3 eV for holes and 0.1 for electrons, against a measured 1.2 and 2.8 (Supardan and colleagues, 2019)."], "quench_ps": 14.4, "partly_crystallised": false, "density_g_cm3": 6.149, "optical_permittivity_zz": 4.398, "gap_ev": {"r2scan": 4.082, "hse06": 5.11, "dielectric_dependent_pbe0": 5.661, "dielectric_dependent_pbe0_with_vibrations": 5.461}, "cations": {"Nd": {"anions_around": 7.278, "median_bond_angstrom": 2.455}, "Zr": {"anions_around": 6.056, "median_bond_angstrom": 2.112}}, "largest_force_left_ev_angstrom": 0.049, "structure_from_learned_potential": {"lattice_angstrom": [[11.377, 0.0, 0.0], [0.0, 11.377, 0.0], [0.0, 0.0, 11.377]], "sites_fractional": [["Nd", 0.6732, 0.7388, 0.2332], ["O", 0.8673, 0.0596, 0.3255], ["O", 0.0141, 0.5274, 0.3308], ["Zr", 0.9079, 0.2216, 0.0029], ["Nd", 0.5758, 0.4165, 0.8221], ["Zr", 0.6023, 0.2725, 0.5643], ["Zr", 0.4935, 0.9194, 0.0083], ["Nd", 0.8885, 0.216, 0.466], ["O", 0.6798, 0.2203, 0.2152], ["O", 0.482, 0.7869, 0.1425], ["O", 0.4115, 0.8741, 0.4762], ["Zr", 0.842, 0.5549, 0.4028], ["O", 0.338, 0.9797, 0.9807], ["O", 0.463, 0.5723, 0.8676], ["O", 0.2392, 0.4362, 0.1812], ["Zr", 0.6833, 0.0542, 0.2836], ["Zr", 0.8547, 0.9232, 0.0419], ["O", 0.9317, 0.2013, 0.8281], ["Nd", 0.2203, 0.2382, 0.4976], ["Zr", 0.0486, 0.693, 0.2248], ["O", 0.028, 0.5622, 0.1025], ["O", 0.4171, 0.2872, 0.8897], ["O", 0.0984, 0.9476, 0.7996], ["O", 0.7683, 0.7356, 0.0395], ["Zr", 0.0603, 0.3951, 0.2037], ["Nd", 0.0692, 0.0838, 0.2354], ["O", 0.371, 0.2222, 0.0968], ["O", 0.7366, 0.9241, 0.1729], ["Zr", 0.6684, 0.787, 0.5572], ["Nd", 0.8313, 0.516, 0.0306], ["Nd", 0.9383, 0.8901, 0.4501], ["O", 0.9961, 0.8433, 0.1381], ["O", 0.7741, 0.2701, 0.6292], ["O", 0.1004, 0.2552, 0.0845], ["Nd", 0.5855, 0.2095, 0.0193], ["Nd", 0.3337, 0.7916, 0.2935], ["O", 0.0403, 0.2545, 0.6114], ["Nd", 0.7003, 0.7281, 0.8412], ["O", 0.739, 0.536, 0.2273], ["O", 0.5656, 0.0384, 0.8935], ["Nd", 0.1259, 0.5845, 0.5294], ["O", 0.7788, 0.0952, 0.0012], ["O", 0.2129, 0.7221, 0.1383], ["O", 0.5595, 0.433, 0.6265], ["O", 0.6242, 0.9472, 0.6391], ["Zr", 0.2549, 0.2928, 0.9811], ["Zr", 0.9661, 0.8419, 0.7459], ["O", 0.0535, 0.7839, 0.601], ["O", 0.9296, 0.0136, 0.6507], ["O", 0.2387, 0.4648, 0.9489], ["O", 0.5112, 0.4187, 0.1633], ["O", 0.7481, 0.325, 0.9575], ["Zr", 0.1051, 0.5675, 0.8871], ["O", 0.6704, 0.893, 0.407], ["O", 0.5407, 0.0462, 0.1312], ["Zr", 0.5236, 0.0099, 0.505], ["Nd", 0.3927, 0.1053, 0.7796], ["O", 0.0614, 0.2716, 0.3394], ["O", 0.8989, 0.3448, 0.1427], ["O", 0.308, 0.6691, 0.619], ["O", 0.1933, 0.1882, 0.8543], ["O", 0.9815, 0.4376, 0.9113], ["O", 0.2215, 0.0911, 0.6403], ["O", 0.503, 0.0473, 0.3348], ["O", 0.5311, 0.3715, 0.3998], ["O", 0.2571, 0.7002, 0.8955], ["Zr", 0.0688, 0.1209, 0.736], ["O", 0.5828, 0.2143, 0.7336], ["Nd", 0.1638, 0.8723, 0.9893], ["Nd", 0.9071, 0.408, 0.7248], ["O", 0.8301, 0.9009, 0.8633], ["Nd", 0.2294, 0.8926, 0.5795], ["O", 0.0961, 0.5221, 0.7229], ["Nd", 0.4647, 0.5667, 0.514], ["O", 0.5542, 0.7022, 0.6624], ["O", 0.754, 0.5377, 0.8303], ["O", 0.4453, 0.1573, 0.5623], ["Zr", 0.3935, 0.7229, 0.772], ["O", 0.8155, 0.7809, 0.644], ["O", 0.095, 0.0103, 0.43], ["Zr", 0.381, 0.099, 0.2166], ["O", 0.4085, 0.5917, 0.31], ["O", 0.1422, 0.7427, 0.3729], ["O", 0.2531, 0.9811, 0.2134], ["O", 0.2883, 0.4365, 0.4584], ["O", 0.6723, 0.1345, 0.4598], ["O", 0.9191, 0.5359, 0.5541], ["O", 0.8848, 0.7222, 0.3281], ["Nd", 0.7448, 0.0825, 0.7681], ["O", 0.5175, 0.7891, 0.8948], ["O", 0.0098, 0.726, 0.8761], ["Nd", 0.3695, 0.5936, 0.05], ["O", 0.9898, 0.0494, 0.0432], ["O", 0.7791, 0.384, 0.4044], ["Zr", 0.6537, 0.3834, 0.2714], ["O", 0.6758, 0.643, 0.444], ["O", 0.3232, 0.2285, 0.3239], ["Zr", 0.3712, 0.4075, 0.2914], ["O", 0.3583, 0.8927, 0.7348]]}, "structure_after_r2scan": {"lattice_angstrom": [[11.013, 0.037, -0.18], [0.037, 11.133, -0.038], [-0.18, -0.038, 11.558]], "sites_fractional": [["Nd", 0.6859, 0.7397, 0.2314], ["O", 0.8654, 0.0599, 0.3315], ["O", 0.0238, 0.5295, 0.3404], ["Zr", 0.9158, 0.2211, 0.9976], ["Nd", 0.5746, 0.4185, 0.8167], ["Zr", 0.5899, 0.2775, 0.5618], ["Zr", 0.5082, 0.9193, 0.0102], ["Nd", 0.8847, 0.219, 0.4685], ["O", 0.6792, 0.2228, 0.2181], ["O", 0.4919, 0.7796, 0.1386], ["O", 0.4419, 0.8389, 0.4854], ["Zr", 0.847, 0.5593, 0.4066], ["O", 0.3446, 0.9847, 0.0052], ["O", 0.4822, 0.5826, 0.8869], ["O", 0.2353, 0.4376, 0.1796], ["Zr", 0.6783, 0.0511, 0.2809], ["Zr", 0.8542, 0.9171, 0.0351], ["O", 0.9263, 0.2037, 0.8227], ["Nd", 0.2138, 0.2212, 0.4896], ["Zr", 0.0595, 0.6949, 0.2355], ["O", 0.0184, 0.5625, 0.1174], ["O", 0.4235, 0.2885, 0.8939], ["O", 0.0924, 0.9522, 0.8145], ["O", 0.7654, 0.7332, 0.0322], ["Zr", 0.0554, 0.3951, 0.2065], ["Nd", 0.0571, 0.0807, 0.239], ["O", 0.3762, 0.2307, 0.1], ["O", 0.7405, 0.9258, 0.1663], ["Zr", 0.6567, 0.786, 0.5543], ["Nd", 0.8306, 0.5172, 0.0241], ["Nd", 0.9297, 0.8991, 0.4608], ["O", 0.9966, 0.8407, 0.1413], ["O", 0.7656, 0.2785, 0.6242], ["O", 0.1014, 0.2508, 0.0866], ["Nd", 0.5838, 0.2149, 0.0243], ["Nd", 0.3492, 0.7993, 0.2932], ["O", 0.0395, 0.258, 0.6083], ["Nd", 0.7042, 0.7234, 0.8304], ["O", 0.7488, 0.5408, 0.2218], ["O", 0.5636, 0.0492, 0.897], ["Nd", 0.1295, 0.5802, 0.5326], ["O", 0.7808, 0.0971, 0.9976], ["O", 0.2196, 0.7202, 0.1442], ["O", 0.5316, 0.4327, 0.626], ["O", 0.6258, 0.9561, 0.6337], ["Zr", 0.2569, 0.2953, 0.9814], ["Zr", 0.9674, 0.8421, 0.7465], ["O", 0.0573, 0.7874, 0.6024], ["O", 0.924, 0.0149, 0.6471], ["O", 0.2492, 0.4697, 0.9521], ["O", 0.5065, 0.429, 0.1633], ["O", 0.7359, 0.3317, 0.9513], ["Zr", 0.11, 0.5706, 0.8853], ["O", 0.6848, 0.896, 0.4055], ["O", 0.5457, 0.05, 0.1367], ["Zr", 0.5229, 0.0107, 0.4961], ["Nd", 0.3926, 0.1064, 0.7759], ["O", 0.0521, 0.2675, 0.3403], ["O", 0.8932, 0.3417, 0.1348], ["O", 0.3061, 0.6663, 0.6246], ["O", 0.197, 0.1894, 0.8513], ["O", 0.9883, 0.4345, 0.9153], ["O", 0.2187, 0.0821, 0.6399], ["O", 0.477, 0.0046, 0.3246], ["O", 0.5331, 0.3774, 0.3972], ["O", 0.2582, 0.7072, 0.9017], ["Zr", 0.0692, 0.1203, 0.7328], ["O", 0.5726, 0.2122, 0.7247], ["Nd", 0.1638, 0.8775, 0.0043], ["Nd", 0.91, 0.4092, 0.7256], ["O", 0.8229, 0.9021, 0.8561], ["Nd", 0.2373, 0.8815, 0.5696], ["O", 0.1005, 0.5221, 0.7257], ["Nd", 0.4574, 0.5763, 0.5093], ["O", 0.5573, 0.6943, 0.6673], ["O", 0.7609, 0.5305, 0.8199], ["O", 0.4297, 0.1531, 0.5514], ["Zr", 0.3934, 0.7222, 0.7803], ["O", 0.8108, 0.7784, 0.6429], ["O", 0.1022, 0.0145, 0.4323], ["Zr", 0.3703, 0.0898, 0.2005], ["O", 0.4036, 0.5941, 0.3095], ["O", 0.1666, 0.7429, 0.3839], ["O", 0.234, 0.9729, 0.2057], ["O", 0.2821, 0.4317, 0.4566], ["O", 0.6555, 0.1382, 0.448], ["O", 0.9211, 0.5352, 0.5582], ["O", 0.8927, 0.7312, 0.3381], ["Nd", 0.7394, 0.087, 0.7719], ["O", 0.5275, 0.8067, 0.8823], ["O", 0.0001, 0.7243, 0.8788], ["Nd", 0.3787, 0.5924, 0.0665], ["O", 0.9971, 0.0433, 0.0405], ["O", 0.788, 0.3864, 0.3986], ["Zr", 0.655, 0.3906, 0.268], ["O", 0.6709, 0.6426, 0.4379], ["O", 0.3156, 0.2167, 0.3164], ["Zr", 0.3656, 0.403, 0.2964], ["O", 0.3559, 0.8932, 0.7352]]}, "run_times": ["r²SCAN and HSE06 on the channel's crystal in our DFT code (8 atoms): 8 s on 16 vCPUs (Intel Xeon).", "melt, quench and vibrations of the glass with PET-MAD, 6 runs (99 atoms): 1,212 to 2,314 s each on 4 vCPUs (AMD EPYC, Intel Xeon).", "r²SCAN relaxation of the glass in our DFT code, 6 runs (99 atoms): 131 to 801 s each on 16 vCPUs (AMD EPYC, Intel Xeon).", "levels of the glass in our DFT code, once with HSE06 and twice with dielectric-dependent PBE0, 6 runs (99 atoms): 216 to 398 s each on 16 vCPUs (AMD EPYC).", "melt and quench of the insulator on the channel with PET-MAD, 10 runs (268 atoms): 650 to 2,106 s each on 16 vCPUs (AMD EPYC, Intel Xeon).", "r²SCAN relaxation of the stack in our DFT code, 10 runs (364 atoms): 235 to 566 s each on 16 vCPUs (AMD EPYC, Intel Xeon)."]}